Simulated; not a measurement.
{"material": "amorphous SiO₂/largely crystalline HfO₂ with an oxide layer of 75% Ta and 25% Ce", "family": "dipole layers between amorphous silica and largely crystalline hafnia", "design": {"dopant": "Ce", "codopant": "Ta", "share": 75}, "added_cations_1e14_per_cm2": {"Ce": 1.81, "Ta": 5.44}, "method": "Learned potentials made this structure. NEP89 quenched the two films, and PET-MAD relaxed them, and then, with every mass set to 25 u, melted the middle of the stack at 5000 K, held it at 3200 K for 4.5 ps, cooled it to 1400 K in 9 ps and then to 100 K, and relaxed it. r²SCAN at 500 eV (PAW, Γ point, dipole correction) then relaxed it for up to 12 steps, towards 0.12 eV/Å. Atoms tagged 0 stayed where the potentials put them, and those tagged 2 moved as one body. The undoped stacks' and crystalline oxides' values were calculated beforehand in the DFT code, with the same PAW files. A threshold shift is the vacuum step of a blank, which is the same stack with a layer of HfO₂, less this stack's.", "check_against_measurements": "This method missed its check: for six elements, differences between mean shifts were 0.32 V off, where 0.25 was allowed and predicting no change gives 0.44. That supports a large change's direction, and not its size. The other quantities are unchecked. No measured shift was compared for Ce.", "limits": "There is no silicon channel, gate metal or fixed charge, and the layer was put at the interface by hand. The potentials have no explicit long-range electrostatics. PET-MAD's energies favour large dipoles more than r²SCAN's do, so it probably exaggerates differences between layers. The slab's free faces can set its gap. The melt's height is fixed by an assumed volume for each oxide, which the added thickness mostly repeats.", "note": "This is one small glass. Its step scatters from glass to glass by 0.6 to 1.2 V, depending on the layer, so only the mean of many is a prediction. A state's shares are as the DFT code divides it among the atoms, and another division would give other shares.", "zero_of_the_shifts": "The blank only adds HfO₂ to HfO₂, which should shift nothing, yet its vacuum step lies 0.26 ± 0.05 V from that of the stack with no layer, for an unknown cause. So the zero of these shifts is unsure by about that much, and those from the blank were mostly more negative than the measured ones.", "threshold_shift_of_all_cells_V": {"mean": -0.377, "standard_error": 0.063, "cells": 125, "mean_from_the_stack_with_no_layer": -0.113}, "r2SCAN": {"vacuum_step_hafnia_less_silica_eV": -1.286, "slab_gap_eV": 0.801, "highest_filled_state_shares": {"O": 0.96, "Si": 0.0, "Hf": 0.04, "Ce": 0.0, "Ta": 0.0}, "lowest_empty_state_shares": {"O": 0.04, "Si": 0.0, "Hf": 0.0, "Ce": 0.96, "Ta": 0.0}, "threshold_shift_V": -0.336, "largest_force_left_eV_per_angstrom": 0.069, "dopants": {"Ce": {"effective_coordination_number": 5.24, "oxygen_bond_angstrom": 2.256, "share_of_its_oxygens_on_Si": 0.5, "share_of_its_oxygens_on_Hf": 0.33}, "Ta": {"effective_coordination_number": 4.99, "oxygen_bond_angstrom": 1.939, "share_of_its_oxygens_on_Si": 0.3, "share_of_its_oxygens_on_Hf": 0.6}}, "Si_O_Si_bridges": 41, "oxygens_on_one_Si": 14, "O_O_bonds": 0}, "structure_from_the_learned_potentials": {"cell_angstrom": [10.5, 10.5, 29.0], "elements": "O Si O Si O O O Si Si Si Si O O O O O O O Si O O O O O O O O Si Si O O O Si Si Si Si O O O O O Si O Si Si O O Si O O O Si Si Si O O Si O O O O O O O O O O Si Si O O Si O O O O Hf O Hf O Hf O O O O O O O Hf O O O O Hf O Hf Hf Hf Hf Hf O O O O O O O O Hf Hf O O O O O O O O Hf Hf O O Hf O Hf O O Hf O Hf O Hf O O Hf O Hf O Hf Hf O Hf O O Ce O O Ta O O O Ta O O Ta O O Ce O O O Ta O O O Ta O Ta O O O", "tags": "111000110111011110001100110111010010110011110001111000000001000001000001122112111111121221121221221122221211112111222112122222222112112122121122111111111111111111111111111", "positions_angstrom": [[1.37, 2.487, 11.611], [1.856, 1.357, 14.509], [6.71, 2.531, 9.827], [8.991, 2.382, 6.155], [5.299, 9.043, 7.054], [9.316, 6.219, 5.069], [1.956, 0.443, 13.138], [8.792, 0.654, 11.16], [4.609, 7.704, 7.637], [2.693, 3.23, 11.007], [6.679, 2.574, 11.454], [1.89, 0.16, 10.372], [9.418, 9.768, 7.417], [8.989, 4.78, 12.37], [6.897, 5.722, 9.506], [3.125, 2.391, 14.407], [4.349, 5.185, 9.318], [3.86, 3.095, 7.942], [1.38, 1.75, 6.514], [6.755, 5.609, 5.062], [8.799, 4.037, 15.008], [4.882, 7.653, 9.231], [10.026, 8.776, 5.068], [5.055, 3.831, 5.803], [6.397, 3.873, 12.39], [8.821, 0.994, 9.586], [8.08, 2.36, 7.509], [5.418, 6.24, 9.89], [9.59, 5.676, 11.202], [0.611, 6.308, 11.168], [10.437, 7.407, 7.267], [7.796, 9.934, 11.481], [5.292, 5.45, 5.735], [2.692, 6.386, 6.086], [2.741, 0.99, 9.246], [8.342, 5.941, 8.695], [5.282, 6.471, 11.513], [9.387, 5.187, 9.65], [0.071, 2.704, 6.428], [8.96, 0.892, 5.451], [2.152, 4.168, 9.755], [1.273, 0.854, 11.723], [3.673, 3.745, 12.186], [10.436, 7.84, 11.206], [9.948, 10.167, 5.918], [8.339, 5.241, 7.254], [8.464, 3.611, 5.236], [7.532, 1.55, 8.779], [4.639, 7.191, 17.588], [0.551, 8.508, 12.528], [2.456, 8.473, 15.443], [4.161, 2.634, 6.42], [5.199, 0.071, 7.569], [8.218, 5.172, 5.635], [0.951, 0.298, 5.916], [2.693, 2.35, 5.749], [10.4, 7.28, 5.636], [2.547, 5.174, 7.179], [3.906, 0.121, 8.548], [10.376, 8.573, 9.714], [8.208, 7.57, 8.536], [5.4, 6.366, 7.102], [3.919, 6.022, 5.052], [6.625, 0.3, 8.277], [1.715, 1.569, 8.078], [3.495, 2.063, 10.201], [4.995, 1.237, 6.443], [9.597, 8.398, 8.266], [3.162, 4.442, 8.507], [3.12, 7.67, 6.98], [1.366, 6.71, 5.234], [8.517, 8.625, 15.533], [10.101, 8.741, 15.158], [1.812, 9.722, 23.944], [1.813, 6.225, 23.948], [10.23, 0.441, 11.776], [3.671, 4.681, 19.864], [1.811, 2.722, 23.944], [4.831, 5.562, 16.495], [1.285, 6.966, 17.557], [4.526, 1.168, 19.685], [9.513, 7.722, 18.628], [3.009, 2.638, 20.019], [1.868, 4.341, 18.622], [5.159, 9.749, 20.198], [4.218, 4.475, 21.935], [5.394, 6.607, 14.571], [9.467, 4.48, 21.933], [2.963, 7.973, 23.52], [7.953, 10.291, 19.695], [7.015, 7.613, 18.982], [9.471, 7.972, 21.935], [2.844, 6.585, 19.856], [2.96, 0.973, 23.517], [6.738, 0.975, 22.131], [3.144, 9.748, 16.886], [0.377, 9.723, 22.415], [5.628, 6.224, 22.419], [1.188, 7.722, 19.298], [8.487, 8.502, 20.094], [9.464, 0.979, 21.932], [1.492, 4.475, 22.13], [9.504, 9.727, 23.883], [9.502, 2.727, 23.884], [6.872, 5.086, 17.107], [9.505, 6.224, 23.89], [4.786, 4.32, 18.236], [0.211, 6.158, 20.355], [9.475, 1.007, 19.83], [9.722, 4.465, 19.753], [6.742, 4.476, 22.129], [9.697, 5.213, 17.827], [8.419, 2.727, 19.659], [0.634, 6.166, 14.934], [4.214, 0.974, 21.934], [7.064, 6.224, 23.947], [4.254, 9.725, 23.892], [5.481, 4.109, 14.816], [6.764, 3.443, 18.604], [8.209, 0.975, 23.516], [2.804, 8.953, 18.78], [4.254, 6.222, 23.888], [8.214, 7.974, 23.518], [1.497, 7.974, 22.128], [2.96, 4.472, 23.518], [7.061, 2.726, 23.945], [6.744, 7.973, 22.13], [5.624, 2.726, 22.418], [7.063, 9.723, 23.945], [6.675, 0.751, 16.474], [5.601, 2.824, 20.312], [5.625, 9.723, 22.419], [5.014, 10.072, 16.59], [5.726, 1.412, 14.686], [0.375, 2.725, 22.415], [5.249, 6.106, 20.352], [8.212, 4.475, 23.518], [1.489, 0.974, 22.128], [1.157, 5.203, 16.738], [0.377, 6.225, 22.419], [0.405, 2.081, 14.544], [4.566, 7.809, 19.494], [4.219, 7.98, 21.937], [4.251, 2.724, 23.887], [6.682, 10.336, 13.239], [7.972, 2.405, 17.118], [4.898, 9.065, 12.957], [4.774, 2.85, 13.647], [0.342, 0.948, 18.405], [5.506, 1.623, 12.121], [2.031, 0.531, 15.85], [9.392, 2.452, 15.7], [8.311, 1.122, 14.949], [8.914, 7.192, 11.424], [8.1, 6.402, 17.89], [2.714, 7.088, 13.215], [5.858, 1.584, 18.174], [7.487, 5.243, 13.858], [8.084, 1.908, 11.966], [7.902, 9.664, 16.619], [0.007, 9.519, 20.302], [4.511, 7.283, 13.066], [8.249, 7.082, 16.069], [3.08, 1.084, 18.166], [3.008, 5.034, 16.119], [1.627, 2.338, 18.56], [0.504, 3.069, 16.973], [1.116, 7.835, 14.334], [7.643, 8.697, 14.157], [0.376, 2.727, 20.22], [7.844, 5.158, 19.494]]}, "structure_after_r2SCAN": {"cell_angstrom": [10.5, 10.5, 29.0], "elements": "O Si O Si O O O Si Si Si Si O O O O O O O Si O O O O O O O O Si Si O O O Si Si Si Si O O O O O Si O Si Si O O Si O O O Si Si Si O O Si O O O O O O O O O O Si Si O O Si O O O O Hf O Hf O Hf O O O O O O O Hf O O O O Hf O Hf Hf Hf Hf Hf O O O O O O O O Hf Hf O O O O O O O O Hf Hf O O Hf O Hf O O Hf O Hf O Hf O O Hf O Hf O Hf Hf O Hf O O Ce O O Ta O O O Ta O O Ta O O Ce O O O Ta O O O Ta O Ta O O O", "tags": "111000110111011110001100110111010010110011110001111000000001000001000001122112111111121221121221221122221211112111222112122222222112112122121122111111111111111111111111111", "positions_angstrom": [[1.226, 2.396, 11.47], [1.798, 1.054, 14.328], [6.676, 2.514, 9.792], [8.991, 2.382, 6.155], [5.299, 9.043, 7.054], [9.316, 6.219, 5.069], [2.029, 0.314, 12.889], [8.746, 0.598, 11.091], [4.609, 7.704, 7.637], [2.572, 3.168, 10.966], [6.598, 2.489, 11.41], [1.806, 0.072, 10.236], [9.418, 9.768, 7.417], [8.789, 4.812, 12.36], [6.888, 5.713, 9.476], [3.016, 2.149, 14.4], [4.338, 5.179, 9.321], [3.86, 3.095, 7.942], [1.38, 1.75, 6.514], [6.755, 5.609, 5.062], [8.689, 3.635, 14.768], [4.877, 7.649, 9.231], [10.026, 8.776, 5.068], [5.055, 3.831, 5.803], [6.274, 3.764, 12.344], [8.84, 1.034, 9.55], [8.08, 2.36, 7.509], [5.421, 6.229, 9.861], [9.477, 5.656, 11.201], [0.524, 6.216, 11.205], [10.437, 7.407, 7.267], [7.736, 9.86, 11.269], [5.292, 5.45, 5.735], [2.692, 6.386, 6.086], [2.712, 0.95, 9.213], [8.342, 5.941, 8.695], [5.305, 6.426, 11.485], [9.343, 5.139, 9.654], [0.071, 2.704, 6.428], [8.96, 0.892, 5.451], [2.124, 4.156, 9.73], [1.196, 0.758, 11.579], [3.516, 3.613, 12.204], [10.412, 7.778, 11.14], [9.948, 10.167, 5.918], [8.339, 5.241, 7.254], [8.464, 3.611, 5.236], [7.527, 1.552, 8.76], [4.39, 7.001, 17.296], [0.566, 8.467, 12.422], [2.491, 8.062, 15.177], [4.161, 2.634, 6.42], [5.199, 0.071, 7.569], [8.218, 5.172, 5.635], [0.951, 0.298, 5.916], [2.693, 2.35, 5.749], [10.4, 7.28, 5.636], [2.547, 5.174, 7.179], [3.906, 0.121, 8.548], [10.415, 8.533, 9.679], [8.208, 7.57, 8.536], [5.4, 6.366, 7.102], [3.919, 6.022, 5.052], [6.625, 0.3, 8.277], [1.715, 1.569, 8.078], [3.423, 2.016, 10.196], [4.995, 1.237, 6.443], [9.597, 8.398, 8.266], [3.162, 4.442, 8.507], [3.12, 7.67, 6.98], [1.366, 6.71, 5.234], [8.448, 8.336, 15.236], [10.046, 8.442, 14.951], [1.626, 9.434, 23.576], [1.627, 5.936, 23.58], [10.161, 0.33, 11.731], [3.492, 4.395, 19.53], [1.625, 2.434, 23.576], [4.629, 5.334, 16.262], [1.136, 6.682, 17.224], [4.35, 0.883, 19.34], [9.347, 7.433, 18.279], [2.849, 2.348, 19.676], [1.725, 4.042, 18.273], [5.005, 9.467, 19.853], [4.032, 4.187, 21.566], [5.298, 6.392, 14.445], [9.281, 4.192, 21.565], [2.777, 7.685, 23.151], [7.779, 10.019, 19.254], [6.861, 7.315, 18.626], [9.285, 7.684, 21.567], [2.647, 6.284, 19.543], [2.774, 0.685, 23.148], [6.552, 0.687, 21.763], [3.071, 9.357, 16.63], [0.191, 9.434, 22.046], [5.442, 5.936, 22.05], [1.004, 7.432, 18.968], [8.299, 8.24, 19.722], [9.278, 0.691, 21.564], [1.306, 4.187, 21.762], [9.318, 9.438, 23.514], [9.316, 2.439, 23.516], [6.74, 4.833, 16.696], [9.319, 5.936, 23.522], [4.65, 4.065, 17.914], [0.021, 5.864, 19.993], [9.302, 0.72, 19.45], [9.558, 4.161, 19.407], [6.556, 4.188, 21.76], [9.55, 4.922, 17.489], [8.24, 2.456, 19.377], [0.497, 5.862, 14.6], [4.028, 0.686, 21.566], [6.878, 5.936, 23.579], [4.068, 9.437, 23.524], [5.351, 3.877, 14.709], [6.607, 3.134, 18.281], [8.023, 0.687, 23.148], [2.612, 8.684, 18.537], [4.068, 5.934, 23.519], [8.028, 7.685, 23.15], [1.311, 7.686, 21.76], [2.774, 4.184, 23.15], [6.875, 2.438, 23.577], [6.558, 7.685, 21.762], [5.438, 2.437, 22.05], [6.877, 9.435, 23.577], [6.567, 0.382, 16.254], [5.427, 2.549, 19.95], [5.439, 9.435, 22.051], [4.932, 9.72, 16.344], [5.617, 1.163, 14.528], [0.189, 2.437, 22.047], [5.076, 5.813, 19.987], [8.026, 4.187, 23.15], [1.303, 0.686, 21.759], [0.991, 4.924, 16.396], [0.191, 5.937, 22.05], [0.305, 1.692, 14.303], [4.354, 7.54, 19.228], [4.033, 7.692, 21.569], [4.065, 2.436, 23.518], [6.585, 10.151, 13.018], [7.896, 2.033, 16.873], [4.739, 8.941, 12.935], [4.625, 2.624, 13.553], [0.155, 0.678, 18.01], [5.409, 1.502, 11.998], [1.916, 0.075, 15.564], [9.287, 2.052, 15.439], [8.176, 0.732, 14.677], [8.869, 7.201, 11.329], [7.956, 6.114, 17.559], [2.606, 6.819, 12.919], [5.692, 1.314, 17.839], [7.332, 5.048, 13.939], [7.989, 1.797, 11.936], [7.827, 9.298, 16.379], [-0.19, 9.255, 19.937], [4.389, 7.148, 12.978], [8.158, 6.746, 15.677], [2.928, 0.768, 17.83], [2.846, 4.792, 15.796], [1.477, 2.042, 18.216], [0.388, 2.78, 16.638], [1.066, 7.544, 14.108], [7.563, 8.458, 13.876], [0.218, 2.427, 19.848], [7.679, 4.869, 19.108]]}, "run_times": ["melt and quench of 2 cells with the learned potential PET-MAD, 64 runs (171 atoms): 2,213 to 5,624 s each on 4 vCPUs (AMD EPYC, Intel Xeon).", "r²SCAN relaxation, 128 runs (171 atoms): 453 to 12,162 s each on 16 vCPUs (AMD EPYC, Intel Xeon).", "HSE06 single point, 4 runs (171 atoms): 829 to 1,451 s each on 16 vCPUs (Intel Xeon)."]}